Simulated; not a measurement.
{"formula": "AlPSe3", "space_group": "C2/m", "property": "relaxed structure and formation energy", "method": {"name": "r²SCAN+rVV10", "program": "dft", "known_error": "On crystals of molecules or chains in our tests, it missed measured formation enthalpies by 0.07 eV per atom and volumes by 3% on average. Its competing phases and elements may have used any of our builds. Put on one zero, their energies agreed within 0.13 meV per atom in nine of ten, but about one magnetic run in fifty ended in another state."}, "notes": ["The hull is built from a list of measured and predicted phases of these elements, in the same method. Most of those were relaxed by a learned potential and then loosely by DFT, which in a few left the potential's cell as it was.", "A label such as Se1 counts that element's sites, in the structure's order.", "The formation energy is relative to fcc Al, black P (measured enthalpies usually start from red P or else from white P, which lies higher) and trigonal Se.", "Our list of phases has no other structure of this formula, so none was compared."], "caution": "Some of these results are doubtful; see the notes after them.", "structure": {"cell": {"a": 17.041, "b": 3.461, "c": 10.063, "beta": 119.92}, "sites": [["Al", "4i", 0.1631, 0, 0.411], ["P", "4i", 0.4497, 0, 0.2476], ["Se", "4i", 0.1364, 0, 0.9165], ["Se", "4i", 0.299, 0, 0.3894], ["Se", "4i", 0.4281, 0, 0.7921]], "relaxed_in": "r²SCAN+rVV10", "before_relaxation": {"source": "a calculated one from the Alexandria database", "space_group": "C2/m", "cell": {"a": 17.353, "b": 3.494, "c": 11.971, "beta": 121.98}, "sites": [["Al", "4i", 0.1649, 0, 0.4067], ["P", "4i", 0.451, 0, 0.2366], ["Se", "4i", 0.1326, 0, 0.9101], ["Se", "4i", 0.3133, 0, 0.4288], ["Se", "4i", 0.4202, 0, 0.777]]}}, "values": {"formation_energy_eV_per_atom": -0.435, "energy_above_hull_meV_per_atom": 107, "cohesive_energy_eV_per_atom": 3.51, "band_gap_eV": 0.88, "gap_is_direct": true, "least_direct_gap_eV": 0.88, "density_g_per_cm3": 3.81, "volume_Å3_per_atom": 25.72, "magnetic_order": "none", "dimensions_of_bonding": 1, "is_polar": false, "nearest_neighbours_Å": {"P–Se": 2.31, "Al–Se": 2.43}, "neighbours": {"Al": "5 Se (1 at 2.43, 2 at 2.48 and 2 at 2.53 Å) [AlSe₅ square pyramid]", "P": "3 Se (1 at 2.31 and 2 at 2.34 Å)", "Se1": "2 P at 2.34 Å (96° apart)", "Se2": "3 Al (1 at 2.43 and 2 at 2.48 Å)", "Se3": "1 P at 2.31 Å and 2 Al at 2.53 Å"}, "shortest_distances_of_other_pairs_Å": {"Al–Al": 3.11}, "lowest_mixture_of_other_formulas": [{"formula": "AlPSe4", "space_group": "P-42c", "share_of_atoms": 0.4, "formation_energy_eV_per_atom": -0.471, "structure_is_by_analogy": true}, {"formula": "Al2Se3", "space_group": "Pnma", "share_of_atoms": 0.333, "formation_energy_eV_per_atom": -0.996, "structure_is_by_analogy": true}, {"formula": "PSe", "space_group": "P2_1/c", "share_of_atoms": 0.267, "formation_energy_eV_per_atom": -0.082, "structure_is_from": "the Materials Project"}], "energy_above_that_mixture_meV_per_atom": 107}, "notes_on_the_results": {"notes": ["DFT reaches this structure both by itself and after a learned potential has taken the relaxation's first steps. No distortion of lower symmetry was looked for, except any that an order of spins or orbitals brings, so the crystal may be unstable against one.", "Through its 5 Se, Al shares edges with 4 Al, and corners with 2 P. Through its 3 Se, P shares corners with 2 Al and 2 P (P–Se–P 96°).", "The strongest bonds, judged by their lengths, form chains, and the shortest contact between those is P–Se at 3.51 Å.", "The Al₂Se₃ in the mixture lies 5 meV per atom below a measured form, which is in space group Cc (COD 2310488).", "No moments survive from a start with parallel spins.", "The band gap is direct, at the zone-boundary point k = (1, 0, −0.5). The conduction bands are as low at a point near k = (0.81, 0, −0.32), to within 0.01 eV. Here k is in the reciprocal axes of the conventional cell.", "At its size, the gap in r²SCAN+rVV10 is typically 20 to 40% too narrow, by our tests, and can be under half the real one."]}, "run_times": {"relaxation_and_ground_state": ["The learned potential PET-MAD, first guess at the structure, which DFT may not use (10 atoms): 18 s on 4 vCPUs (Intel Xeon).", "r²SCAN+rVV10 single point, 2 runs (10 atoms, 40 k-points, spin-polarised): 12 to 13 s each on 4 vCPUs (AMD EPYC).", "r²SCAN+rVV10 relaxation, 4 runs (10 atoms): from 6 s (40 k-points, 2 steps) to 17 s (81 k-points, 10 steps) on 16 vCPUs (AMD EPYC), summing to 43 s.", "r²SCAN+rVV10 relaxation (10 atoms, 24 k-points, 7 steps): 14 s on 4 vCPUs (AMD EPYC).", "r²SCAN+rVV10 single point with band energies, 3 runs (10 atoms, 108 k-points): from 7 s (bands at 30 k-points) to 13 s (bands at 158 k-points) on 16 vCPUs (AMD EPYC), summing to 29 s.", "Together these used 23 vCPU-minutes."]}}